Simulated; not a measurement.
{"formula": "BaVF6", "space_group": "P-1", "property": "band gap and magnetic moments under pressure", "method": {"name": "r²SCAN+U (U = 1 eV on V), from cells of slightly less and more volume with the shape and atoms relaxed, at 0 K", "program": "dft", "known_error": "In our tests of r²SCAN on nine mostly stiff crystals without moments, the gap's dE/d ln V was on average 1.0 eV from the measured one and its dE/dP 7 meV per GPa, though a soft crystal's error per GPa can be many times that, and those tests say nothing of a magnet's slopes."}, "notes": ["The remaining notes are on the crystal's structure and ground state.", "In our tests on five chlorides and bromides, the gap in r²SCAN with a U was up to 1.5 eV too narrow. We have tested no fluoride, whose gap may be several eV too narrow.", "r²SCAN+U can choose the wrong magnetic order, or give one to a crystal that really has none.", "A U can give moments to a compound with one d electron that really has none, as it does the metal SrVO₃, and VO₂, whose ions really pair.", "With a U, an order of the d orbitals can distort a crystal far more than it really does."], "caution": "The crystal's structure or ground state is in some doubt; see the notes after the results.", "values": {"gap_slope_with_pressure_meV_per_GPa": null, "gap_slope_with_log_volume_eV": null, "least_direct_gap_slope_with_log_volume_eV": null, "log_moment_slope_with_log_volume": null, "hydrostatic_bulk_modulus_GPa": null}, "structure": {"cell": {"a": 4.8, "b": 4.819, "c": 4.965, "alpha": 97.98, "beta": 98.12, "gamma": 98.08}, "sites": [["Ba", "1a", 0, 0, 0], ["V", "1h", 0.5, 0.5, 0.5], ["F", "2i", 0.1991, 0.2696, 0.5763], ["F", "2i", 0.2604, 0.5737, 0.1971], ["F", "2i", 0.4234, 0.8065, 0.7354]], "relaxed_in": "r²SCAN+U (U = 1 eV on V)", "starting_structure": "a calculated one, made by putting other elements into a structure from the Materials Project or the Crystallography Open Database and relaxing it with the learned potential PET-OMat"}, "ground_state": {"method": "r²SCAN+U", "program": "dft", "energy_above_hull_meV_per_atom": 0, "band_gap_eV": 1.34, "magnetic_order": "ferromagnetic", "kind_of_order_is_decided_in_this_method": false}, "notes_on_the_results": {"notes": ["Under pressure the cell's shape doesn't follow smoothly, so the numbers that follow may be far off, and don't count as results. With 2% less and more volume (steps of 0.02 in ln V), and the shape and atoms relaxed, in the same magnetic order, the pressure changes by +1.06 and −0.81 GPa, which is a bulk modulus of 46.8 GPa. Each 1% of volume changes a by 0.79%, b by 0.06% and c by 0.20%, and the angles too. The r²SCAN+U gap changes by +9 meV when squeezed and by −15 meV when stretched, so dE/d ln V is −0.59 eV and dE/dP is 12.7 meV per GPa. The least direct gap changes by +27 meV when squeezed and by −8 meV when stretched. Those make no single slope. The squeezed side alone gives a dE/d ln V of −1.37 eV and the stretched side −0.38, and neither counts as a result. The integral of the spin density's size, which is 0.14 μB per atom, changes by +0.09% when squeezed and by −1.26% when stretched. Those make no single slope, as where the spin state changes. The squeezed side alone gives a d ln m/d ln V of −0.04 and the stretched side −0.63, and neither counts as a result.", "The remaining notes are on the crystal's structure and ground state.", "The crystal's relaxation began in space group R-3 with 8 atoms in the primitive cell, and didn't keep that symmetry.", "The magnetic order is undecided, since the lowest states are too close to rank with confidence.", "The gap depends on the order: in r²SCAN+U and on the same k-points, another state, with opposed spins and no net moment, has a gap that is 0.11 eV wider."]}, "run_times": {"this_property": ["r²SCAN+U relaxation in a fixed cell, 11 runs (8 atoms, 392 k-points, spin-polarised): from 22 s (1 step) to 89 s (5 steps) on 16 vCPUs (AMD EPYC), summing to 11 min.", "r²SCAN+U single point with band energies, 3 runs (8 atoms, 392 k-points, spin-polarised): from 22 s (bands at 118 k-points) to 30 s (bands at 140 k-points) on 16 vCPUs (AMD EPYC), summing to 76 s.", "Together these used 3.3 vCPU-hours."]}}